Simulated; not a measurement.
{"formula": "Hf5Si3N", "space_group": "P6_3/mcm", "property": "surface energy and work function", "of": {"face": "(1 0 -1 0)", "termination": "Si, with Hf at 0.48 Å beneath it as cut"}, "method": {"name": "r²SCAN on a slab", "program": "dft", "known_error": "In our r²SCAN tests, work functions were 0.2 eV too low on average and up to 0.7 (37 faces of 16 crystals), and five elements' mean surface energies within 21% of measurement; compounds' are untested."}, "notes": ["The surface stress is rough: in our test on one face of a metal, it went from 0.8 to 1.9 N/m with the mesh and the thickness.", "The cut breaks 27.8 Hf–Si (2.74 to 2.80 Å) and 18.6 Hf–Hf (3.35 Å) bonds per nm², for the two new faces together.", "The slab is bare and stoichiometric. A learned potential (PET-OMat) chose its cut and starting positions, from which r²SCAN relaxed it. A reconstruction may have been missed, and no other thickness was tried.", "The values leave out spin–orbit coupling."], "structure": {"cell": {"a": 7.799, "c": 5.526}, "sites": [["Hf", "4d", "1/3", "2/3", 0], ["Hf", "6g", 0.2352, 0, 0.25], ["Si", "6g", 0.5948, 0, 0.25], ["N", "2b", 0, 0, 0]], "relaxed_in": "r²SCAN", "starting_structure": "a calculated one from the Materials Project", "slab": {"atoms": 36, "thickness_A": 13.5, "surface_cell": {"a": 5.53, "b": 7.8, "gamma": 90.0}}}, "values": {"surface_energy_J_per_m2": 2.17, "work_function_eV": 4.37, "tensile_surface_stress_averaged_over_directions_N_per_m": 3.2, "outer_atoms_move_out_from_slab_middle_A": {"Si": -0.02}}, "ground_state": {"method": "r²SCAN", "program": "dft", "energy_above_hull_meV_per_atom": 0, "magnetic_order": "none"}, "run_times": {"this_property": ["The learned potential PET-OMat, first guess at the structure, which DFT may not use (18 atoms): 9 s on 4 vCPUs (AMD EPYC).", "The learned potential PET-OMat, screening and relaxations of candidate slabs, 3 runs (at most 112 atoms): from 2.2 min (1 face) to 4.4 min (12 faces) on 16 vCPUs (AMD EPYC), summing to 8.8 min.", "r²SCAN relaxation in a fixed cell (90 atoms, 12 k-points, cell with vacuum, 9 steps): 12 s on one H100 GPU.", "r²SCAN relaxation in a fixed cell, 4 runs (cell with vacuum): from 30 s (36 atoms, 25 k-points, 6 steps) to 2.7 min (72 atoms, 15 k-points, 7 steps) on 16 vCPUs (AMD EPYC), summing to 4.4 min.", "r²SCAN single point, 4 runs: from 39 s (36 atoms, 49 k-points, cell with vacuum) to 3.6 min (72 atoms, 28 k-points, cell with vacuum) on 16 vCPUs, summing to 7.4 min.", "r²SCAN single point (18 atoms, 696 k-points): 8 s on one H100 GPU.", "r²SCAN single point, 4 runs: from 38 s (18 atoms, 588 k-points) to 2.7 min (36 atoms, 70 k-points, cell with vacuum) on 4 vCPUs, summing to 7.8 min.", "Together these used 6.0 vCPU-hours and 20 s of an H100.", "These runs were for 5 cuts of its faces together."]}}